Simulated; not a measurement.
{"formula": "FeAlTeO6", "space_group": "P-31c", "property": "lattice thermal conductivity", "of": {"temperature_K": 300}, "method": {"name": "the phonons' Boltzmann equation with three-phonon, four-phonon and isotope scattering but none by spins, and wave-like tunnelling between branches, on forces from r²SCAN+U", "program": "The DFT code, phono3py 4.13 and FourPhonon 1.3, with our own scripts for the force constants", "known_error": "In our test of r²SCAN near 300 K on 44 crystals that are bonded in three dimensions, it lay typically 13% above single crystals' measured values and 50% above polycrystals', and one in ten was off by a factor of 2. None of those was a metal or a magnet, or held hydrogen."}, "notes": ["The conductivity is a mean over directions, for the perfect lattice as it is at 0 K, whether or not that survives to this temperature.", "The force constants were fitted to the forces in 78 randomly displaced supercells, with Born charges found by perturbation theory with PBEsol+U, on the crystal as relaxed in that, with a U of 3.5 eV on Fe.", "The forces are those of the antiferromagnetic state that was calculated, at 0 K. Heat that the spins carry is left out, and so is their scattering of phonons. That scattering would lower the lattice's part, above all where the spins are disordered. In our test at 300 K, MnF₂, MnO and MnTe, and NiO and Fe₂O₃ with a U, came out at 0.7 to 1.4 times their measured conductivities, but Cr₂O₃ at 3.4 times.", "The strongest bonds set the cubic forces' share, which says little of a loosely held atom.", "The carriers' medians are weighted by the heat that each mode carries, and that of the free path needn't be the product of the other two. These medians follow whichever modes still carry the heat, so more scattering can raise them.", "Branches are counted from the lowest at each wavevector.", "The phonons' mesh has 405 wavevectors, and a listed mode's share of the heat is that of all its equivalent wavevectors together. The modes nearest Γ also stand for the longer waves that the mesh misses, so their shares, and those of the lowest frequencies, depend on the mesh.", "Tunnelling between branches is in the conductivity, and is left out of the shares of the heat and of the medians.", "The crystal is taken as perfectly ordered, and any mixing of its elements on one kind of site, as in a solid solution, would usually lower the conductivity, and greatly if their masses differ widely.", "The heat capacity and the diffusivity too are the vibrations' alone.", "Wavevectors q are in the reciprocal axes of the conventional cell.", "The values leave out spin–orbit coupling.", "The remaining notes are on the crystal's structure and ground state.", "In our tests on oxides, the gap in r²SCAN with a U missed measured ones by 0.5 eV on average, and was about as often too wide as too narrow.", "r²SCAN+U can choose the wrong magnetic order, or give one to a crystal that really has none."], "structure": {"cell": {"a": 4.926, "c": 8.771}, "sites": [["Fe", "2b", 0, 0, 0], ["Al", "2c", "1/3", "2/3", 0.25], ["Te", "2d", "2/3", "1/3", 0.25], ["O", "12i", 0.0036, 0.3493, 0.1323]], "relaxed_in": "r²SCAN+U (U = 2.5 eV on Fe)", "starting_structure": "a calculated one from the Alexandria database"}, "values": {"conductivity_W_per_m_K": 12, "conductivity_by_axis_W_per_m_K": {"a": 13, "b": 13, "c": 11}, "isotopically_pure_conductivity_W_per_m_K": 12, "conductivity_in_100_nm_grains_W_per_m_K": 7.6, "conductivity_by_axis_within_one_100_nm_grain_W_per_m_K": {"a": 7.9, "b": 7.9, "c": 7.2}, "frequency_below_which_heat_is_carried_in_100_nm_grains_cm-1": {"50%": 119, "90%": 321}, "percent_of_heat_by_the_lowest_three_branches_in_100_nm_grains": 56, "lattice_thermal_diffusivity_mm2_per_s": 4.3, "isochoric_heat_capacity_MJ_per_m3_K": 2.82, "heat_carriers": {"median_free_path_nm": 42, "median_speed_km_per_s": 4.0, "median_lifetime_ps": 10, "percent_of_heat_capacity_that_carries_half_the_heat": 1.1}, "frequency_below_which_heat_is_carried_cm-1": {"50%": 91, "90%": 287}, "percent_of_heat_by_frequency_cm-1": {"0 to 50": 16, "50 to 100": 38, "100 to 150": 26, "150 to 200": 6, "200 to 250": 3, "250 to 300": 4, "300 to 350": 4, "350 to 400": 2, "over 400": 3}, "percent_of_heat_by_branch": {"1": 22, "2": 22, "3": 25, "4": 4, "5": 8, "6": 4, "7 to 54": 16}, "modes_that_carry_the_most_heat": [{"branch": 3, "at": "q = (1/9, 0, 0)", "equivalent_wavevectors": 6, "frequency_cm-1": 71, "speed_km_per_s": 8.0, "lifetime_ps": 24, "percent_of_heat": 7.9}, {"branch": 1, "at": "q = (1/9, 0, 1/5)", "equivalent_wavevectors": 12, "frequency_cm-1": 48, "speed_km_per_s": 4.0, "lifetime_ps": 50, "percent_of_heat": 7.1}, {"branch": 2, "at": "q = (1/9, 0, 0)", "equivalent_wavevectors": 6, "frequency_cm-1": 40, "speed_km_per_s": 4.5, "lifetime_ps": 58, "percent_of_heat": 6.2}, {"branch": 3, "at": "q = (1/9, 0, 1/5)", "equivalent_wavevectors": 12, "frequency_cm-1": 87, "speed_km_per_s": 7.3, "lifetime_ps": 10, "percent_of_heat": 4.8}, {"branch": 3, "at": "q = (0, 0, 1/5)", "equivalent_wavevectors": 2, "frequency_cm-1": 52, "speed_km_per_s": 6.7, "lifetime_ps": 53, "percent_of_heat": 3.9}, {"branch": 2, "at": "q = (1/9, 0, 1/5)", "equivalent_wavevectors": 12, "frequency_cm-1": 51, "speed_km_per_s": 4.3, "lifetime_ps": 15, "percent_of_heat": 2.4}, {"branch": 1, "at": "q = (1/9, 0, 2/5)", "equivalent_wavevectors": 12, "frequency_cm-1": 72, "speed_km_per_s": 3.9, "lifetime_ps": 18, "percent_of_heat": 1.8}, {"branch": 5, "at": "q = (2/9, 0, 1/5)", "equivalent_wavevectors": 12, "frequency_cm-1": 143, "speed_km_per_s": 6.2, "lifetime_ps": 6.9, "percent_of_heat": 1.7}], "heat_capacity_weighted_anharmonic_linewidth_percent_of_frequency": 0.98, "cubic_forces_at_classical_thermal_displacements_percent_of_harmonic": 12, "four_phonon_percent_of_heat_carrying_phonons_scattering": 3, "tunnelling_percent_of_conductivity": 3}, "ground_state": {"method": "r²SCAN+U", "program": "dft", "energy_above_hull_meV_per_atom": 70, "magnetic_order": "antiferromagnetic"}, "notes_on_the_results": {"notes": ["The conductivity would be 3% higher without four-phonon scattering, and 1% higher in the relaxation-time approximation.", "Our own correction for the longest sound waves, which phono3py's mesh samples poorly, gives 14% of the conductivity.", "The grains' walls are taken to scatter every phonon. The conductivity in grains includes 0.33 W/(m K) of tunnelling, which was calculated again with the walls' scattering added to the modes' widths. The values by axis within one grain include tunnelling.", "By the fitted force constants, the lowest optical mode at Γ is 127 cm⁻¹, moving the atoms mostly perpendicular to c, with 56% of its kinetic energy on Te, 33% on O and 11% on Al; and the lowest mode of the waves that double the cell, at A, is 80 cm⁻¹, moving the atoms mostly perpendicular to c, with 44% of its kinetic energy on Te, 30% on O and 16% on Fe. A mode can be low because its atoms are heavy, so these shares needn't show which atom is held most loosely.", "A separate calculation of its harmonic spectrum, by frozen waves, found no imaginary mode at its own wavevectors."]}, "run_times": {"this_property": ["Drawing of randomly displaced supercells: 2 s on 4 vCPUs (AMD EPYC).", "r²SCAN+U single point, 82 runs (spin-polarised): from 6 s (54 atoms, 6 k-points) to 69 s (90 atoms, 6 k-points) on 16 vCPUs, summing to 36 min.", "PBEsol+U single point (18 atoms, 75 k-points, spin-polarised): 10 s on 4 vCPUs (Intel Xeon).", "PBEsol+U single point (18 atoms, 320 k-points, spin-polarised): 14 s on 16 vCPUs (Intel Xeon).", "PBEsol+U relaxation (18 atoms, 75 k-points, spin-polarised, 6 steps): 11 s on 16 vCPUs (Intel Xeon).", "PBEsol+U single point with band energies, 2 runs (18 atoms, 320 k-points, spin-polarised): 10 s (bands at 101 k-points) and 32 s (bands at 94 k-points) on 16 vCPUs.", "PBEsol+U DFPT permittivity and Born charges with their ground state (18 atoms, 75 k-points, further k-points of its own for the field's response, spin-polarised): 37 s on 16 vCPUs (Intel Xeon).", "phono3py and FourPhonon, phonon Boltzmann transport with three-phonon scattering and randomly sampled four-phonon processes, after a fit of force constants to given forces (18 atoms, 405 three-phonon q-points): 3.6 min on 16 vCPUs (AMD EPYC).", "Together these used 11 vCPU-hours."]}}